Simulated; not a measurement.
{"subject": "Diffusion of one Ir adatom on bare α-quartz SiO₂(0001), closed by siloxane bridges", "series": ["Adatoms on bare α-quartz SiO₂(0001), closed by siloxane bridges, in which the adatom changes", "Ir adatoms on bare faces of compounds and semiconductors, in which the substrate changes"], "substrate": "The cell has H₁₄O₇₇Si₃₅ and one adatom, in 12.88 × 12.88 Å at 120°, and is 23.4 Å high. The slab was cut from the bulk crystal, with five planes of Si. Its lowest layers are held at the bulk's places, and their cut bonds are capped with OH. Its top was annealed with the learned potential PET-MAD-S 1.6, and r²SCAN+rVV10 then chose among several forms. Its lattice constants are r²SCAN+rVV10's. Its highest filled level lies at its back. The clean slab was relaxed in each semilocal method, also from one random shake, which found nothing lower by over 0.02 eV.", "method": {"r²SCAN+rVV10": "Plane-wave PAW in the DFT code, with a cutoff of 570 eV (the middle of a smooth one), 2 × 2 k-points centred on Γ, Gaussian smearing of 0.01 eV extrapolated to zero, and a dipole correction. Spin is collinear, with a free moment. Each site and saddle is converged to 0.03 eV/Å on DFT's own forces, and each saddle's DFT curvature along its path is negative or nearly zero, unless a doubt says otherwise. Forces had an SCF tolerance of 1e-6 eV an atom, which is looser than the default. Each energy had the default, and the program's search for lower electronic states.", "rev-vdW-DF2": "Converged in the same way in the same cell, with a cutoff of 510 eV. Its points began at r²SCAN+rVV10's, and it had no search of its own for other sites or paths.", "PBEsol": "Converged in the same way in the same cell, with a cutoff of 510 eV. Its points began at r²SCAN+rVV10's, and it had no search of its own for other sites or paths.", "HSE06+D3(BJ)": "Single points on r²SCAN+rVV10's structures, at 510 eV, with the search for lower electronic states. D3 has its published weights, under which its coefficients can jump along a path, so the barriers are HSE06's without it. Only each route's highest saddle was repeated.", "search": "The learned potential PET-MAD-S v1.6.0 and then PET-OMat-S v1.0.0, corrected to this case's 163 r²SCAN+rVV10 points, proposed the structures. From 18 unlike places it found 20 sites and traced 64 paths between sites. Exchange with the surface's atoms isn't covered. Every energy here is DFT's, but which sites a saddle joins, and the stability of each point in other directions, rest on that corrected potential. Routes that stop at a minimum beneath the surface weren't sought.", "left_out": "The energies have no zero-point or thermal part, and no spin–orbit coupling. The cell is neutral, and the surface has no defects but those named."}, "known_errors": ["Against 87 measured barriers on flat faces, mostly of metals, r²SCAN+rVV10's median error is 26% (0.08 eV), more often too high than too low, which misses our mark of 20%. Between cases that share an adatom or a substrate and differ by over 0.1 eV, it has the right order in 169 of 186 pairs, with a mean error of 47% of the mean difference. The measurements have errors too, and those of different laboratories sometimes differ severalfold. Only 9 of them aren't on metals (Ge(001), Si(001), TiO2(110), graphene), and there the median error is 31% (0.09 eV), or 26% in PBEsol.", "Against 26 measured adsorption energies of metal atoms, nearly all on metals, r²SCAN+rVV10's median error is 26% (0.53 eV; always guessing the measured median gives 15%), and it binds too strongly in 21. That misses our mark of 10%.", "A harder search from other starts, begun on another potential, was made for 19 random cases of this sort (4 slower ones, on the less symmetric faces above all, had not ended, and may do worse). It changed 1 of 18 barriers by over 0.03 eV (+0.12 eV), and 3 more had a value in only one of the searches. Rearranged structures are only met by chance, and it met one over 0.1 eV below the usual search's lowest in 4 of those cases. In one its lowest site was 0.1 eV (3%) lower.", "Thicker or wider slabs of this sort weren't tried with an adatom."], "meanings": "An adsorption energy is from the clean slab and the free atom, and is negative where the atom binds. A barrier for hopping is the highest saddle on the lowest route that was found from the adatom's lowest site to a copy of it, less that site's energy. A structure counts as rearranged, and not as a site, if an atom of the slab has left its place, or if the adatom lies over 2 Å below where it would touch the slab from above (by covalent radii).", "doubts": ["Some of these results are doubtful; see the notes after them."], "energies_eV": {"barrier for hopping, in the easiest direction": {"r²SCAN+rVV10": 1.156, "rev-vdW-DF2": 1.114, "PBEsol": 1.481, "HSE06": 0.884}, "adsorption energy": {"r²SCAN+rVV10": -0.986, "rev-vdW-DF2": -1.141, "PBEsol": -1.843, "HSE06+D3(BJ)": -0.76}}, "agreement_between_methods": ["The barrier for hopping spans 0.597 eV among these 4 methods, or 52% of their mean size.", "The adsorption energy spans 1.083 eV among these 4 methods, or 92% of their mean size.", "They agree on the sign of each energy that more than one of them gives."], "rates_per_second": {"about": "At 25, 100, 250 and 400 °C, for crossing one copy of that saddle from the site that its barrier counts from, by transition-state theory with no tunnelling or recrossing. Every method takes r²SCAN+rVV10's prefactors, which treat the adatom alone, on a held slab, as a quantum harmonic oscillator. The prefactors haven't been checked against measurements, and an error of 0.1 eV in a barrier changes a rate 49-fold at 25 °C and 5.6-fold at 400 °C.", "hopping, in the easiest direction": {"prefactor": "7.4e12, 7.2e12, 7.1e12, 7.0e12 (from vibrations of 2.0, 5.4 and 7.0 THz at the site, and 2.6 and 4.3 THz across the saddle)", "r²SCAN+rVV10": "2.1e-7, 1.8e-3, 5.2e1, 1.6e4", "rev-vdW-DF2": "1.1e-6, 6.5e-3, 1.3e2, 3.2e4", "PBEsol": "6.8e-13, 7.2e-8, 3.8e-2, 5.7e1", "HSE06": "8.4e-3, 8.3e0, 2.2e4, 1.7e6", "fastest_over_slowest": "1.2e10, 1.2e8, 5.6e5, 2.9e4"}}, "routes_in_r²SCAN+rVV10": {"barrier for hopping, in the easiest direction": "Routes of this height span the whole plane. On the corrected potential one of them has 8 moves, of 2.3, 1.0, 1.9, 0.6, 0.6, 0.8, 0.7 and 2.3 Å, and advances by (0.9, -4.8) Å."}, "sites_and_saddles_in_r²SCAN+rVV10": {"lowest site": {"nearest_neighbours_A": "2 O at 1.95, 1 Si at 2.31, 1 Si at 2.32", "height_over_the_clean_slab's_outermost_atom_A": 0.25, "most_displaced_atom_of_the_slab": "O, by 0.84 Å", "adatom's_Bader_charge_e": -0.22, "adatom's_Hirshfeld_moment_muB": 0.81, "cell's_moment_muB": 1.0, "highest_filled_and_lowest_empty_level_at_the_sampled_k_points_from_the_vacuum_eV": {"r²SCAN+rVV10": [-6.62, -5.13], "HSE06+D3(BJ)": [-7.17, -4.45]}, "atoms_around_the_adatom_A": "Ir 0.00 0.00 0.00; O -0.47 -1.88 -0.16; O 0.80 1.77 -0.21; Si 2.03 0.64 -0.91; Si 1.19 -1.77 -0.92; O -2.57 0.90 -0.43; O 2.61 -0.92 -1.01; Si -1.77 -2.47 -0.93; Si 0.10 3.04 -0.94; O 0.82 -2.02 -2.49; O 1.97 1.10 -2.50; O -1.35 3.21 -0.27; O -3.04 -1.70 -0.33; O 3.24 1.46 -0.18; O 1.58 -3.20 -0.27; Si -3.57 -0.28 -0.88; Si -2.65 2.46 -0.88; O -1.73 -2.21 -2.53; O -0.06 2.84 -2.52; Si -0.40 -2.31 -3.47"}, "saddle of the hop": {"energy_over_the_lowest_site_eV": 1.156, "nearest_neighbours_A": "1 O at 1.99, 1 Si at 2.37", "height_over_the_clean_slab's_outermost_atom_A": 1.34, "most_displaced_atom_of_the_slab": "O, by 0.53 Å", "adatom's_Bader_charge_e": -0.01, "adatom's_Hirshfeld_moment_muB": 0.96, "cell's_moment_muB": 1.0, "highest_filled_and_lowest_empty_level_at_the_sampled_k_points_from_the_vacuum_eV": {"r²SCAN+rVV10": [-5.45, -3.86], "HSE06+D3(BJ)": [-5.85, -3.38]}, "adatom's_rough_share_of_the_motion_along_the_path": 0.62, "atoms_around_the_adatom_A": "Ir 0.00 0.00 0.00; O -0.77 -1.23 -1.36; Si 0.90 -1.25 -1.81; O 0.57 1.87 -1.48; O 2.22 -0.27 -1.98; Si 1.95 1.30 -2.12; O 1.38 -2.74 -1.37; O -2.76 1.29 -1.53; Si -2.01 -2.00 -2.06; O 0.60 -1.41 -3.45; Si -0.04 3.30 -1.97; O -3.34 -1.32 -1.49; O -1.47 3.51 -1.28; O 3.15 2.11 -1.41"}, "other site 1": {"energy_over_the_lowest_site_eV": 0.046, "nearest_neighbours_A": "1 O at 1.88, 1 O at 2.00, 1 Si at 2.25, 1 Si at 2.46", "height_over_the_clean_slab's_outermost_atom_A": 0.25, "most_displaced_atom_of_the_slab": "O, by 1.02 Å, with its neighbours 1 Si at 1.63, 1 Si at 1.68 Å", "adatom's_Bader_charge_e": -0.21, "adatom's_Hirshfeld_moment_muB": 0.81, "cell's_moment_muB": 1.0, "highest_filled_and_lowest_empty_level_at_the_sampled_k_points_from_the_vacuum_eV": {"r²SCAN+rVV10": [-6.8, -5.29]}, "atoms_around_the_adatom_A": "Ir 0.00 0.00 0.00; O -0.80 -1.65 0.41; O 0.73 1.83 -0.32; Si 1.35 -1.42 -1.11; Si 2.04 0.96 -0.98; O -2.63 1.04 -0.47; Si -1.78 -2.26 -0.71; O 2.73 -0.57 -1.13; O 1.50 -2.87 -0.39; Si 0.03 3.18 -0.93; O 0.97 -1.73 -2.66; O -1.54 -1.97 -2.30; O 1.94 1.40 -2.57; O -1.41 3.31 -0.23; O -3.22 -1.61 -0.41; O 3.22 1.79 -0.23; Si -3.64 -0.15 -0.92; Si -2.72 2.61 -0.88; O -0.14 3.06 -2.52; Si -0.39 -2.08 -3.44"}, "other site 2": {"energy_over_the_lowest_site_eV": 0.234, "nearest_neighbours_A": "1 O at 1.87, 1 O at 2.09, 1 Si at 2.19", "height_over_the_clean_slab's_outermost_atom_A": 0.14, "most_displaced_atom_of_the_slab": "O, by 1.26 Å, with its neighbours 1 Si at 1.60, 1 Ir at 1.87 Å", "adatom's_Bader_charge_e": -0.15, "adatom's_Hirshfeld_moment_muB": 0.82, "cell's_moment_muB": 1.0, "highest_filled_and_lowest_empty_level_at_the_sampled_k_points_from_the_vacuum_eV": {"r²SCAN+rVV10": [-6.18, -4.89]}, "atoms_around_the_adatom_A": "Ir 0.00 0.00 0.00; O -1.65 -0.60 0.64; O 1.88 0.86 -0.29; Si -1.02 1.77 -0.79; O 0.66 -2.49 -0.12; Si -2.51 -1.30 -0.52; Si 1.48 2.33 -1.00; O 0.10 2.97 -0.50; O -1.21 1.82 -2.44; Si 3.19 0.02 -0.78; O -2.46 2.21 -0.20; O 3.06 -1.47 -0.23; Si -0.56 -3.27 -0.90; O -2.52 -1.06 -2.16; O -2.03 -2.86 -0.41; Si 2.16 -2.72 -0.71; O 1.40 2.01 -2.57; Si 0.06 1.65 -3.42; O -0.45 -3.00 -2.50; O 0.02 0.13 -3.95; O 3.27 0.08 -2.40; O -4.01 -0.95 -0.06; O 2.10 -2.76 -2.32"}}, "clean_surface": {"band_edges_on_a_Γ_centred_3x3_mesh_from_the_vacuum_eV": {"r²SCAN+rVV10": [-8.75, -2.25], "HSE06+D3(BJ)": [-9.68, -1.99]}, "the_same_at_the_k_points_of_the_adatom's_runs,_which_can_miss_the_edges": {"r²SCAN+rVV10": [-8.75, -2.25], "HSE06+D3(BJ)": [-9.68, -1.99]}}, "free_atom": {"moment_muB": {"r²SCAN+rVV10": 3.0, "rev-vdW-DF2": 3.0, "PBEsol": 3.0, "HSE06+D3(BJ)": 3.0}}, "notes_on_the_results": {"doubts": ["In r²SCAN+rVV10 and HSE06 a saddle lies above the free atom, so the atom may leave the surface before it makes that hop.", "On the corrected potential, an endless route that avoids the lowest site has its top above that site by only 0.74 eV in r²SCAN+rVV10. So diffusion over long distances may need less than the barrier here, which includes leaving that site."]}, "run_times": ["r²SCAN+rVV10 relaxation of a clean slab (126 atoms): 133 s on 16 vCPUs (AMD EPYC).", "search for sites and paths on the learned potential PET-MAD-S v1.6.0 (127 atoms): 6,418 s on 16 vCPUs (AMD EPYC).", "r²SCAN+rVV10 single points that steer the search in the DFT code, 40 runs (127 atoms): 164 to 3,159 s each on 16 vCPUs (AMD EPYC, AMD EPYC 9755, Intel Xeon, Intel Xeon 6975P-C, Intel Xeon Platinum 8259CL, Intel Xeon Platinum 8488C).", "search for sites and paths on the learned potential PET-OMat-S v1.0.0, corrected to the DFT points so far, 8 runs (127 atoms): 3,721 to 13,146 s each on 16 vCPUs (AMD EPYC, Intel Xeon).", "r²SCAN+rVV10 points that settle a minimum, and its search for lower states, in the DFT code, 4 runs (127 atoms): 1,004 to 1,573 s each on 16 vCPUs (AMD EPYC 9755, Intel Xeon, Intel Xeon Platinum 8488C).", "r²SCAN+rVV10 points that settle a saddle, and its search for lower states, in the DFT code, 11 runs (127 atoms): 421 to 3,574 s each on 16 vCPUs (AMD EPYC, Intel Xeon, Intel Xeon 6975P-C).", "r²SCAN+rVV10 single point of a clean slab, with the search for lower states, in the DFT code (126 atoms): 94 s on 16 vCPUs (AMD EPYC).", "r²SCAN+rVV10 states of a free atom in the DFT code (1 atoms): 242 s on 8 vCPUs (AMD EPYC).", "r²SCAN+rVV10 single point of a clean slab, for its band edges, in the DFT code (126 atoms): 9 s on one H200.", "r²SCAN+rVV10 single points for the adatom's vibrations in the DFT code, 2 runs (127 atoms): 346 to 461 s each on 16 vCPUs (AMD EPYC, Intel Xeon).", "rev-vdW-DF2 relaxation of a clean slab, 2 runs (126 atoms): 51 to 111 s each on 16 vCPUs (AMD EPYC).", "rev-vdW-DF2 single point of a clean slab, with the search for lower states, in the DFT code (126 atoms): 117 s on 16 vCPUs (AMD EPYC).", "rev-vdW-DF2 states of a free atom in the DFT code (1 atoms): 81 s on 8 vCPUs (AMD EPYC).", "rev-vdW-DF2 points that settle a minimum, and its search for lower states, in the DFT code, 3 runs (127 atoms): 239 to 392 s each on 16 vCPUs (AMD EPYC).", "rev-vdW-DF2 points that settle a saddle, and its search for lower states, in the DFT code (127 atoms): 646 s on 16 vCPUs (Intel Xeon).", "PBEsol relaxation of a clean slab, 2 runs (126 atoms): 35 to 86 s each on 16 vCPUs (AMD EPYC).", "PBEsol single point of a clean slab, with the search for lower states, in the DFT code (126 atoms): 106 s on 16 vCPUs (AMD EPYC).", "PBEsol states of a free atom in the DFT code (1 atoms): 33 s on 8 vCPUs (AMD EPYC).", "PBEsol points that settle a minimum, and its search for lower states, in the DFT code, 3 runs (127 atoms): 223 to 361 s each on 16 vCPUs (AMD EPYC, Intel Xeon).", "PBEsol points that settle a saddle, and its search for lower states, in the DFT code (127 atoms): 518 s on 16 vCPUs (Intel Xeon).", "HSE06+D3(BJ) single point of a clean slab, with the search for lower states, in the DFT code (126 atoms): 33 s on one H200.", "HSE06+D3(BJ) states of a free atom in the DFT code (1 atoms): 86 s on 8 vCPUs (AMD EPYC).", "HSE06+D3(BJ) single point of a clean slab, for its band edges, in the DFT code (126 atoms): 13 s on one H100.", "HSE06+D3(BJ) single points, with the search for lower states, in the DFT code (127 atoms): 107 s on one H100."]}